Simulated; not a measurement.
{"material": "amorphous La₀.₈Y₀.₂O₁.₂₉N₀.₁₄ on GaN", "family": "amorphous insulators on GaN and silicon carbide", "design": {"channel": "GaN", "host": "La", "guest": "Y", "share": 0.2, "nitrogen": 0.1}, "what": "band alignment of amorphous La₀.₈Y₀.₂O₁.₂₉N₀.₁₄ on GaN(0001)", "method": "The line-up is the mean of 10 stacks in r²SCAN, and the insulator's edges are the median of 6 vibrating cells in dielectric-dependent PBE0. All were quenched with the learned potential PET-MAD. The channel's edges are HSE06's, with spin–orbit coupling. The code is our DFT code, but for the channel's lattice and spin–orbit shift and the permittivity, which are VASP's. The interfaces are abrupt, with no interlayer. A stack has a gap if r²SCAN gives it over 0.3 eV at its one k-point. The others are averaged in, and the barriers are unsound if they are the majority. The optical permittivity is from r²SCAN in VASP.", "check_against_measurements": {"summary": "Barriers for holes were compared with 18 photoemission values from three groups, mostly of simple oxides on GaN. A change of insulator within one group's values was 0.63 eV off, against 1.03 eV for predicting no change, but among the metal oxides alone it was hardly better than predicting no change. Barriers for electrons failed the same check (1.6 eV off, no better than no change), and oxynitrides, the interface's own dipole and the other properties are unchecked.", "properties": {"barrier for holes": {"bar": "missed, with an error in a change of 0.63 eV, where 0.5 was allowed and predicting no change gives 1.03", "least_change_taken_as_resolved": "0.65 eV"}}, "failed": {"barrier for electrons": "an error in a change of 1.63 eV, against a bar of 0.50 and 1.60 for predicting no change"}}, "known_limit": "Against 12 measured cases on GaN and SiC, ten of this method's conduction edges were within about 0.8 eV, as often high as low. MgO's was about 3 eV too low, and that of an oxide of Al and Ti 1.5 eV too high. So a change in the barrier for electrons between insulators was no better than predicting none.", "caveats": ["By our own rule, a cell is partly crystallised if its cations' strongest Bragg peak is over half a perfect crystal's. Glassy ones have 0.15 to 0.4 of it, and some lie between.", "The hybrid's gaps of these glasses can miss those of real films by about 2 eV either way. Silica's is 9.9 eV against a measured 8.9 (Afanas'ev and Stesmans, 2000), and MgO's barriers on GaN are 2.3 eV for holes and 0.1 for electrons, against a measured 1.2 and 2.8 (Supardan and colleagues, 2019)."], "against_photoemission": "This very pair wasn't compared. In the check's La₂O₃ on GaN, the barrier for holes is 0.97 eV below one group's measured value. Nitrogen moves the valence edge, and this design may miss by another amount.", "percent_of_stacks_with_a_gap": 80.0, "channel_gap_ev": 3.154, "values": {"electron_barrier_ev": 1.111, "hole_barrier_ev": -0.432, "insulator_gap_ev": 3.833, "density_g_cm3": 5.742, "optical_permittivity": 4.535}, "standard_errors_of_sampling": {"electron_barrier_ev": 0.142, "hole_barrier_ev": 0.139, "insulator_gap_ev": 0.206, "density_g_cm3": 0.056, "optical_permittivity": 0.12}, "partly_crystallised_but_counted_with_the_rest": {"stacks": "1 of 10", "cells_of_the_glass": "2 of 6"}, "definitions": "The barrier for holes is the channel's valence edge less the insulator's, and that for electrons is the insulator's conduction edge less the channel's. By our own rule, the glass's valence edge passes over one filled level for every 20 anions, which in oxides usually puts it 0.2 to 0.7 eV under the highest, and with nitrogen can put it further. Its conduction edge passes over up to as many empty levels that are spread over fewer than ten atoms.", "run_times": ["r²SCAN and HSE06 on the channel's crystal in our DFT code (4 atoms): 11 s on 16 vCPUs (Intel Xeon).", "melt, quench and vibrations of the glass with PET-MAD, 6 runs (97 atoms): 1,640 to 1,784 s each on 4 vCPUs (AMD EPYC).", "r²SCAN relaxation of the glass in our DFT code, 6 runs (97 atoms): 188 to 955 s each on 16 vCPUs (AMD EPYC, Intel Xeon).", "levels of the glass in our DFT code, once with HSE06 and twice with dielectric-dependent PBE0, 6 runs (97 atoms): 416 to 800 s each on 16 vCPUs (AMD EPYC, Intel Xeon).", "melt and quench of the insulator on the channel with PET-MAD, 10 runs (274 atoms): 851 to 2,939 s each on 16 vCPUs (AMD EPYC, Intel Xeon).", "r²SCAN relaxation of the stack in our DFT code, 10 runs (364 atoms): 649 to 2,013 s each on 16 vCPUs (AMD EPYC, Intel Xeon)."]}